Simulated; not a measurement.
{"formula": "CuAu8Al2", "space_group": "P-1", "property": "Bader charges", "method": {"name": "r²SCAN, with Bader's analysis of the density", "program": "our DFT code", "known_error": "In our tests on over 100 crystals, our DFT code's and VASP's mean charges of an element differed by 0.01 e in the median, and by about 0.3 e at most, in perchlorates, where our DFT code's match a calculation with all the electrons."}, "notes": ["Sites are numbered by element in the order of the structure's list, and are given only where an element's atoms differ by 0.05 e or more.", "A Bader charge is not an oxidation state: in a salt it's usually smaller, and in an alloy it also counts how the atoms share the space.", "Our own script averages the atoms' charges, and gives any maximum of the density on a bond between two like atoms of a non-metal or metalloid to those atoms.", "Electrons between the atoms, as in an electride, count as an atom's unless the density has a maximum there.", "The values leave out spin–orbit coupling."], "values": {"mean_charges_e": {"Cu": 0.4, "Au": -0.56, "Al": 2.03}, "charges_of_unlike_sites_e": {"Au1": -0.6, "Au2": -0.74, "Au3": -0.65, "Au4": -0.24}, "mean_basin_volumes_Å3": {"Cu": 12.0, "Au": 20.4, "Al": 5.9}}, "structure": {"cell": {"a": 4.827, "b": 5.98, "c": 7.419, "alpha": 109.3, "beta": 108.28, "gamma": 95.88}, "sites": [["Cu", "1a", 0, 0, 0], ["Au", "2i", 0.1747, 0.9552, 0.373], ["Au", "2i", 0.2175, 0.436, 0.33], ["Au", "2i", 0.2919, 0.6452, 0.0403], ["Au", "2i", 0.3707, 0.8654, 0.767], ["Al", "2i", 0.2616, 0.3753, 0.6727]], "relaxed_in": "r²SCAN", "starting_structure": "a calculated one from the Alexandria database"}, "ground_state": {"method": "r²SCAN", "program": "our DFT code", "energy_above_hull_meV_per_atom": 31, "magnetic_order": "none"}, "run_times": {"this_property": ["Our DFT code, r²SCAN single point with Bader charges (11 atoms, 560 k-points): 40 s on 16 vCPUs (AMD EPYC)."]}}